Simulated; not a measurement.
{"molecule": "ReBr5", "what": "How rhenium pentabromide ionises, takes up an electron and breaks into ions, in the gas", "formula": "Br5Re", "about": "Each species is calculated as one molecule in vacuum, in its lowest form found. Molecules are chosen to fill series, and some have never been made.", "series": ["The ions of MBr5, in the gas", "The ions of ReX5, in the gas", "The ions of ReBrₙ, in the gas", "Ions by the loss of Br from MBr5, in the gas", "Ions by the loss of X from ReX5, in the gas", "Ions by the loss of Br from ReBrₙ, in the gas"], "method": {"program": "PySCF 2.15.1, with density fitting. Our own code converges most of its orbitals, by direct minimisation, moves the atoms, and does some of its sums in a faster order.", "structures": "Relaxed in ωB97X-D3(BJ) and def2-TZVP (def2-SVP on C and H past 12 atoms), with core potentials beyond Kr, and with diffuse s and p functions for an anion. Differences of its forces gave the harmonic vibrations. Hirshfeld's charges and spins rest on spherical, spin-restricted Hartree–Fock atoms in their ground configurations, with fractional fillings.", "search": "A neutral's shapes, conformers and spins were searched with the learned potential OrbMol-v2, and then with DFT. Each ion was relaxed in its likely spins, first in def2-SVP, from the neutral's structure, from forms that the potential proposed and, with up to 8 atoms, from stretched and bent ones. It's the lowest form that any start reached, even if its bonds changed. Other isomers weren't searched for, and may lie lower.", "energies": "Differences of single points on those structures, with all electrons and scalar relativity (X2C), in x2c-TZVPPall with diffuse s, p and d functions (on H, x2c-TZVPall with a diffuse s). Each electronic state is the lowest found in ωB97X-D3(BJ), and the other methods start from it. Open shells are unrestricted, and so is a singlet where that was found to lower it. The main method is ωB97M-V, whose VV10 term is added after convergence, and B2GP-PLYP is a double hybrid. Each species has the spin that is lowest in ωB97M-V, unless all three other functionals put another lower. PBE0, and r²SCAN more so, tend to spread a hole or an extra electron too widely, which makes such ions too stable. An anion counts only if it holds its electron, in ωB97M-V and at its own structure, since the energy of one that doesn't depends on the basis.", "CCSD(T)": "On BHandHLYP's determinant of the same state, in x2c-QZVPPall with diffuse s to f functions (on H, x2c-TZVPPall with diffuse s and p). The empty orbitals are cut to the natural ones with fillings over about 10⁻⁴, and MP2 adds the rest. The valence is correlated, with the outer core of groups 1 to 12 and the filled d shell of groups 13 and 14. It isn't extrapolated to a complete basis.", "shared_terms": "Every method's value includes the same spin–orbit shift, from two-component X2C with Boettger's screening, in a split-valence basis, with 30% exact and 70% non-collinear Slater exchange, whose spin part is scaled where a transition metal's spin would otherwise change. In tests that scaling itself lowered a state by up to 0.14 eV (2% of an ionisation energy), and which states had it isn't recorded. The shift can also miss much of a degenerate level's lowering, which matters most in small radicals of heavy metals. Adiabatic values and thresholds are for 0 K, with the same unscaled zero-point energies. Vertical ones have none. An affinity is positive where the anion lies below the neutral.", "neutrals_whose_search_was_refined_in_PBE0-D3(BJ)_in_dft": ["ReBr5", "ReBr4"]}, "checks_against_measurements": ["On 24 measured vertical ionisation energies of transition metals' compounds (d⁰ and d¹⁰ halides and oxides, metallocenes and two carbonyls), ωB97M-V is off by a mean of 0.22 eV (2.3%), which passes the limit of 5% that was set beforehand, as do its trends. It had no case like this one, so this counts as unchecked.", "On 23 measured adiabatic ionisation energies of transition metals' compounds (small oxides, carbonyls, Cp compounds and three monofluorides), ωB97M-V is off by a mean of 0.22 eV (2.9%), which passes the limit of 5% that was set beforehand, as do its trends. It had no case like this one, so this counts as unchecked.", "On 36 measured adiabatic electron affinities of transition metals' compounds (mostly oxides and carbonyls, with only two halides), ωB97M-V is off by a mean of 0.20 eV (9.8%), which passes the limit of 12% that was set beforehand, as do its trends. It had no case like this one, so this counts as unchecked.", "On 14 measured vertical detachment energies (two thirds of them of metal halides' closed-shell anions), ωB97M-V is off by a mean of 0.13 eV (2.7%), but that is too few to judge. It gave no value for 1 more. Its mean signed error is -2.0%, and its largest is 0.22 eV. Its differences between related molecules are 17% off, and 5 of the 5 that are clearly not zero have the right sign. The other methods' mean errors are PBE0-D3(BJ) 11.1% on 14, r²SCAN-D4 15.0% on 14, B2GP-PLYP-D3(BJ) 5.4% on 14, CCSD(T) 1.2% on 14.", "On 16 measured thresholds of dissociative ionisation (of halomethanes, three hydrides and three carbonyls), ωB97M-V is off by a mean of 0.25 eV (2.1%), which passes the limit of 3% that was set beforehand, as do its trends. It had no case like this one, so this counts as unchecked.", "Vertical affinities and the other thresholds have no check of their own."], "check_of_the_search": "120 of these molecules, of up to 25 atoms, were drawn at random and calculated again from other starts, with twice the search. Of 63 main-group ones, 59 kept their ionisation energies and adiabatic affinity within 0.05 eV (about 0.5% of an ionisation energy), and in 1 a value changed by over 0.2 eV or only one search found the ion. Of 57 with a transition metal, 54 kept their ionisation energies and adiabatic affinity within 0.05 eV (about 0.5% of an ionisation energy), and in none a value changed by over 0.2 eV or only one search found the ion.", "check_in_a_second_code": "Psi4 1.11 repeated ωB97M-V's single points for 56 small molecules drawn at random, from its own first guess and with no search for the electronic state. Of 99 adiabatic ionisation energies and affinities, 88 agree within 0.02 eV (about 0.2% of an ionisation energy, or 1% of an affinity), and 9 differ by over 0.1 eV. In 8 of those Psi4's total energies are the higher, as they would be if it stopped in a higher state. The median difference is 0.3 meV. ", "doubts": ["Some of these results are doubtful; see the notes after them."], "ionisation": {"vertical_ionisation_energy": {"eV": {"ωB97M-V": 9.22, "PBE0-D3(BJ)": 8.8, "r²SCAN-D4": 8.51, "B2GP-PLYP-D3(BJ)": 8.71, "CCSD(T)": 8.82}, "agreement": "They agree on its sign, and span 0.71 eV (8% of ωB97M-V's).", "of_which_eV": {"spin–orbit": -0.15}}, "adiabatic_ionisation_energy": {"eV": {"ωB97M-V": 9.18, "PBE0-D3(BJ)": 8.86, "r²SCAN-D4": 8.68, "B2GP-PLYP-D3(BJ)": 8.59, "CCSD(T)": 8.89}, "agreement": "They agree on its sign, and span 0.59 eV (6% of ωB97M-V's).", "of_which_eV": {"zero-point": 0.01, "spin–orbit": 0.0}}, "the_ion's_relaxation_from_the_neutral's_structure_in_ωB97M-V_eV": -0.2, "the_orbital_that_is_emptied_in_ωB97M-V": {"percent_on": {"Re 5d": 52, "Br 4p": 47}, "rms_radius_Å": 2.0, "without_that_electron_it_is_a": "doublet"}}, "attachment": {"vertical_electron_affinity": {"eV": {"ωB97M-V": 3.55, "PBE0-D3(BJ)": 3.28, "r²SCAN-D4": 3.08, "B2GP-PLYP-D3(BJ)": 3.11, "CCSD(T)": 3.35}, "agreement": "They agree on its sign, and span 0.47 eV (13% of ωB97M-V's).", "of_which_eV": {"spin–orbit": 0.1}}, "adiabatic_electron_affinity": {"eV": {"ωB97M-V": 4.09, "PBE0-D3(BJ)": 3.77, "r²SCAN-D4": 3.6, "B2GP-PLYP-D3(BJ)": 3.64, "CCSD(T)": 3.95}, "agreement": "They agree on its sign, and span 0.49 eV (12% of ωB97M-V's).", "of_which_eV": {"zero-point": 0.02, "spin–orbit": -0.05}}, "anion's_vertical_detachment_energy": {"eV": {"ωB97M-V": 4.59, "PBE0-D3(BJ)": 4.2, "r²SCAN-D4": 3.93, "B2GP-PLYP-D3(BJ)": 4.01, "CCSD(T)": 4.31}, "agreement": "They agree on its sign, and span 0.66 eV (14% of ωB97M-V's).", "of_which_eV": {"spin–orbit": -0.19}}, "the_ion's_relaxation_from_the_neutral's_structure_in_ωB97M-V_eV": -0.68, "the_extra_electron's_orbital_in_the_relaxed_anion_in_ωB97M-V": {"percent_on": {"Re 5d": 55, "Br 4p": 44}, "rms_radius_Å": 2.0, "without_that_electron_it_is_a": "triplet"}}, "breaking": {"a_threshold_is": "The least energy that an electron has to bring, for two parts at rest in their lowest forms. An ion can appear later than that, since no barrier or rate of breaking is calculated, and attachment happens only at the molecule's resonances, which aren't calculated either. A negative threshold means that the step gives out energy. To break a bond into neutrals or an ion pair, an electron usually has to excite the molecule first, which can take several eV more than the energy given. Only the breaks that are listed were calculated, and another, such as one within a ligand or the loss of H2 or HX, may need less.", "breaks": [{"parts": [{"species": "ReBr4", "name": "rhenium tetrabromide", "spins": {"ReBr4": "quartet", "ReBr4⁺": "triplet", "ReBr4⁻": "quintet"}, "in_ωB97M-V_eV": {"adiabatic ionisation energy": 8.02, "adiabatic electron affinity": 3.67}}, {"species": "Br", "name": "bromine atom", "spins": {"Br": "doublet", "Br⁺": "triplet", "Br⁻": "singlet"}, "in_ωB97M-V_eV": {"adiabatic ionisation energy": 11.71, "adiabatic electron affinity": 3.23}}], "thresholds": [{"bond dissociation energy at 0 K": "ReBr5 → ReBr4 + Br", "eV": {"ωB97M-V": 1.82, "PBE0-D3(BJ)": 2.12, "r²SCAN-D4": 2.27, "B2GP-PLYP-D3(BJ)": 2.31, "CCSD(T)": 2.0}, "agreement": "They agree on its sign, and span 0.49 eV (27% of ωB97M-V's).", "of_which_eV": {"zero-point": -0.04, "spin–orbit": -0.16}}, {"dissociative ionisation": "e⁻ + ReBr5 → ReBr4⁺ + Br + 2 e⁻", "eV": {"ωB97M-V": 9.85, "PBE0-D3(BJ)": 9.88, "r²SCAN-D4": 9.82, "B2GP-PLYP-D3(BJ)": 9.88, "CCSD(T)": 9.86}, "agreement": "They agree on its sign, and span 0.06 eV (1% of ωB97M-V's).", "of_which_eV": {"zero-point": -0.02, "spin–orbit": -0.13}, "dissociation_energy_of_ReBr5⁺_into_these_in_ωB97M-V_eV": 0.67}, {"dissociative ionisation": "e⁻ + ReBr5 → ReBr4 + Br⁺ + 2 e⁻", "eV": {"ωB97M-V": 13.53, "PBE0-D3(BJ)": 13.87, "r²SCAN-D4": 14.09, "B2GP-PLYP-D3(BJ)": 13.98, "CCSD(T)": 13.67}, "agreement": "They agree on its sign, and span 0.56 eV (4% of ωB97M-V's).", "of_which_eV": {"zero-point": -0.04, "spin–orbit": -0.21}, "dissociation_energy_of_ReBr5⁺_into_these_in_ωB97M-V_eV": 4.35}, {"dissociative attachment": "e⁻ + ReBr5 → ReBr4⁻ + Br", "eV": {"ωB97M-V": -1.84, "PBE0-D3(BJ)": -1.3, "r²SCAN-D4": -0.95, "B2GP-PLYP-D3(BJ)": -1.01, "CCSD(T)": -1.61}, "agreement": "They agree on its sign, and span 0.89 eV (48% of ωB97M-V's).", "of_which_eV": {"zero-point": -0.04, "spin–orbit": -0.09}, "dissociation_energy_of_ReBr5⁻_into_these_in_ωB97M-V_eV": 2.25}, {"dissociative attachment": "e⁻ + ReBr5 → ReBr4 + Br⁻", "eV": {"ωB97M-V": -1.41, "PBE0-D3(BJ)": -1.15, "r²SCAN-D4": -1.05, "B2GP-PLYP-D3(BJ)": -0.93, "CCSD(T)": -1.26}, "agreement": "They agree on its sign, and span 0.48 eV (34% of ωB97M-V's).", "of_which_eV": {"zero-point": -0.04, "spin–orbit": -0.01}, "dissociation_energy_of_ReBr5⁻_into_these_in_ωB97M-V_eV": 2.69}, {"ion pair": "e⁻ + ReBr5 → ReBr4⁺ + Br⁻ + e⁻", "eV": {"ωB97M-V": 6.62, "PBE0-D3(BJ)": 6.62, "r²SCAN-D4": 6.49, "B2GP-PLYP-D3(BJ)": 6.65, "CCSD(T)": 6.6}, "agreement": "They agree on its sign, and span 0.16 eV (2% of ωB97M-V's).", "of_which_eV": {"zero-point": -0.02, "spin–orbit": 0.03}}]}], "notes": ["In ωB97M-V the lowest dissociative ionisation here is e⁻ + ReBr5 → ReBr4⁺ + Br + 2 e⁻, at 9.85 eV. It's the lowest in the other methods too.", "In ωB97M-V the lowest dissociative attachment here is e⁻ + ReBr5 → ReBr4⁻ + Br, at -1.84 eV. Another is lower in r²SCAN-D4."]}, "structures": [{"species": "ReBr5", "spin": "triplet", "⟨S²⟩_in_ωB97M-V": 2.02, "spins_relaxed": ["singlet", "triplet"], "electronic_energies_of_other_low_spins_over_this_one_eV": {"singlet": {"ωB97M-V": 0.31, "PBE0-D3(BJ)": 0.29, "r²SCAN-D4": 0.28, "B2GP-PLYP-D3(BJ)": 0.26, "note": "This is a mixture of spins (⟨S²⟩ is 1.01 in ωB97M-V), so the pure singlet's gap may differ much. It's probably about twice as large."}}, "in_ωB97X-D3(BJ)": {"parts": [{"part": "Re", "count": 1, "Hirshfeld_charge_e": 0.33, "Hirshfeld_spin": 1.48}, {"part": "Br", "count": 2, "distances_Å": {"Re–Br": 2.432}, "Hirshfeld_charge_e": -0.16, "Hirshfeld_spin": 0.2}, {"part": "Br", "count": 3, "distances_Å": {"Re–Br": 2.342}, "Hirshfeld_charge_e": 0.0, "Hirshfeld_spin": 0.04}], "angles_degrees": {"Br–Re–Br": [90, 120, 180]}, "zero_point_energy_eV": 0.126, "harmonic_wavenumbers_cm⁻¹": "54 54 105 105 112 112 112 217 268 272 313 313", "atoms_Å": "Re 0.000 0.000 0.000; Br -0.218 -1.281 -2.056; Br -1.866 -1.102 0.886; Br 2.143 -0.886 0.328; Br -0.276 1.991 -1.203; Br 0.215 1.278 2.058"}}, {"species": "ReBr5⁺", "spin": "doublet", "⟨S²⟩_in_ωB97M-V": 0.76, "spins_relaxed": ["doublet", "quartet"], "electronic_energies_of_other_low_spins_over_this_one_eV": {"quartet": {"ωB97M-V": 0.19, "PBE0-D3(BJ)": 0.35, "r²SCAN-D4": 0.49, "B2GP-PLYP-D3(BJ)": 0.68}}, "starts_relaxed": {"by the learned potential": 38, "by DFT": 14}, "in_ωB97X-D3(BJ)": {"parts": [{"part": "Re", "count": 1, "Hirshfeld_charge_e": 0.41, "Hirshfeld_spin": 0.78}, {"part": "Br", "count": 4, "distances_Å": {"Re–Br": 2.359}, "Hirshfeld_charge_e": 0.09, "Hirshfeld_spin": 0.06}, {"part": "Br", "count": 1, "distances_Å": {"Re–Br": 2.265}, "Hirshfeld_charge_e": 0.24, "Hirshfeld_spin": -0.01}], "angles_degrees": {"Br–Re–Br": [85, 107, 145, 146]}, "zero_point_energy_eV": 0.135, "harmonic_wavenumbers_cm⁻¹": "21 88 89 117 119 120 157 222 287 306 306 349", "atoms_Å": "Re 0.000 0.000 0.000; Br -0.938 -0.936 -1.952; Br -1.234 -1.658 1.137; Br 2.177 -0.622 0.053; Br -0.124 2.044 -1.171; Br -0.388 1.314 1.921"}}, {"species": "ReBr5⁻", "spin": "quartet", "⟨S²⟩_in_ωB97M-V": 3.78, "spins_relaxed": ["doublet", "quartet"], "starts_relaxed": {"by the learned potential": 38, "by DFT": 13}, "in_ωB97X-D3(BJ)": {"parts": [{"part": "Re", "count": 1, "Hirshfeld_charge_e": 0.27, "Hirshfeld_spin": 2.29}, {"part": "Br", "count": 4, "distances_Å": {"Re–Br": 2.463}, "Hirshfeld_charge_e": -0.28, "Hirshfeld_spin": 0.14}, {"part": "Br", "count": 1, "distances_Å": {"Re–Br": 2.378}, "Hirshfeld_charge_e": -0.16, "Hirshfeld_spin": 0.16}], "angles_degrees": {"Br–Re–Br": [89, 99, 163]}, "zero_point_energy_eV": 0.111, "harmonic_wavenumbers_cm⁻¹": "35 60 60 94 105 106 113 198 233 252 252 280", "atoms_Å": "Re 0.000 0.000 0.000; Br 0.057 -1.118 -2.194; Br -1.899 -1.104 0.913; Br 1.744 -1.553 0.782; Br -1.151 1.900 -1.062; Br 0.534 1.461 1.909"}}], "notes_on_the_results": {"doubts": ["ωB97M-V is 0.40 eV from CCSD(T) for the vertical ionisation energy, so the main value is unsure.", "CCSD(T) is unsure, since its triples move it by 0.73 eV for e⁻ + ReBr5 → ReBr4⁻ + Br.", "In the reference determinant of B2GP-PLYP-D3(BJ), ReBr5⁺ at the neutral's structure is a mixture of spins (⟨S²⟩ is 1.23, against 0.75 for a pure doublet), which makes B2GP-PLYP-D3(BJ) less sure."]}, "run_times": ["ωB97X-D3(BJ) relaxations of a neutral species, with its vibrations, and its single points in four functionals and with spin–orbit coupling, and its ions at that structure, its Hartree–Fock orbitals and its dipole in small fields, in PySCF, 2 runs (5 to 6 atoms): 2,526 to 6,378 s each on 8 vCPUs (AMD EPYC).", "CCSD(T) in a quadruple-zeta basis, in PySCF, 6 runs (6 atoms): 4,069 to 11,407 s each on 32 vCPUs (AMD EPYC, Intel Xeon).", "search over the ions' shapes, conformers and spins, with the learned potential OrbMol-v2, 2 runs (5 to 6 atoms): 21 to 38 s each on 4 vCPUs (AMD EPYC).", "ωB97X-D3(BJ) relaxations of a cation, with its vibrations, and its single points in four functionals and with spin–orbit coupling, in PySCF, 2 runs (5 to 6 atoms): 3,087 to 9,930 s each on 8 vCPUs (AMD EPYC).", "ωB97X-D3(BJ) relaxations of an anion, with its vibrations, and its single points in four functionals and with spin–orbit coupling, in PySCF, 2 runs (5 to 6 atoms): 4,983 to 12,690 s each on 8 vCPUs (AMD EPYC).", "CCSD(T) in a quadruple-zeta basis, in PySCF, 6 runs (5 atoms): 2,189 to 5,059 s each on 16 vCPUs (AMD EPYC).", "ωB97X-D3(BJ) relaxations of a neutral species, with its vibrations, and its single points in four functionals and with spin–orbit coupling, and its ions at that structure, its Hartree–Fock orbitals and its dipole in small fields, in PySCF (1 atoms): 18 s on 4 vCPUs (AMD EPYC).", "CCSD(T) in a quadruple-zeta basis, in PySCF, 3 runs (1 atoms): 13 to 16 s each on 4 vCPUs (AMD EPYC).", "ωB97X-D3(BJ) relaxations of a cation, with its vibrations, and its single points in four functionals and with spin–orbit coupling, in PySCF (1 atoms): 17 s on 4 vCPUs (AMD EPYC).", "ωB97X-D3(BJ) relaxations of an anion, with its vibrations, and its single points in four functionals and with spin–orbit coupling, in PySCF (1 atoms): 22 s on 4 vCPUs (AMD EPYC)."]}